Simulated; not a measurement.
{"formula": "Sc5Cu4In", "space_group": "P4/mmm", "property": "electric field gradients and quadrupole couplings", "method": {"name": "r²SCAN", "program": "dft", "known_error": "In our tests on 74 crystals, 83 quadrupole couplings of various elements lay typically 10% from the measured ones, and within 25% four times in five, though small ones can be far off."}, "notes": ["Spin–orbit coupling is left out, which can move the gradients at and beside In. In our tests it moved some heavy elements' by next to nothing, and Bi's in Bi₂Se₃ by over half."], "caution": "Some of these results are doubtful; see the notes after them.", "values": {"sites": null}, "structure": {"cell": {"a": 3.256, "c": 17.023}, "sites": [["Sc", "1a", 0, 0, 0], ["Sc", "2g", 0, 0, 0.1891], ["Sc", "2g", 0, 0, 0.3767], ["Cu", "2h", 0.5, 0.5, 0.0941], ["Cu", "2h", 0.5, 0.5, 0.2831], ["In", "1d", 0.5, 0.5, 0.5]], "relaxed_in": "r²SCAN", "starting_structure": "a calculated one from the Alexandria database"}, "ground_state": {"method": "r²SCAN", "program": "dft", "energy_above_hull_meV_per_atom": 14, "magnetic_order": "none"}, "notes_on_the_results": {"notes": ["The gradients are for atoms at rest. Vzz is the tensor's principal value of largest size, in 10²¹ V/m², and η its asymmetry. C_Q is the size of eQVzz/h, for ⁶³Cu, which has spin 3/2 and Q = −220 mb (Stone, IAEA, INDC(NDS)-0833, 2021). A site's number counts its element's sites in the structure's order. None is given as a value, since a gradient at Cu didn't settle.", "The gradient at Cu1 didn't settle, since its Vzz of about −0.15 changes by 0.04 on a coarser mesh of k-points.", "At Cu2, Vzz = +1.02 along c and η = 0, so ⁶³Cu has C_Q = 5.45 MHz and its NQR line at 2.72 MHz.", "By Löwdin's projections, Cu2's d orbitals hold 9.68 electrons, and dxy + dx²−y² − (dxz + dyz)/2 − dz² is −0.01, with z along the axis of Vzz. These counts move charge from anions to cations, so they compare only between sites with like neighbours, and to about 0.03 electron. A positive imbalance makes Vzz more positive, but uneven p orbitals, which aren't counted, often outweigh it.", "Vzz at other sites: Sc1 +0.13, Sc2 −0.07, Sc3 +0.21, In −8.25.", "At another element's site that isn't called unsure, a coarser mesh of k-points may change the gradient by up to a quarter, or by 0.04 × 10²¹ V/m² where it is small."]}, "run_times": {"this_property": ["r²SCAN single point with electric field gradients (10 atoms, 2,166 k-points): 19 s on 16 vCPUs (AMD EPYC).", "r²SCAN single point with electric field gradients (10 atoms, 1,024 k-points): 34 s on 4 vCPUs (AMD EPYC).", "r²SCAN single point (10 atoms, 484 k-points): 28 s on 4 vCPUs (AMD EPYC).", "Together these used 9.2 vCPU-minutes."]}}